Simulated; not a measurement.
{"formula": "Sn3Bi2", "space_group": "Immm", "property": "electric field gradients and quadrupole couplings", "method": {"name": "r²SCAN+rVV10", "program": "dft", "known_error": "In our tests on 74 crystals, 83 quadrupole couplings of various elements lay typically 10% from the measured ones, and within 25% four times in five, though small ones can be far off."}, "notes": ["The gradients are for atoms at rest. Vzz is the tensor's principal value of largest size. A coupling is the size of eQVzz/h, for the isotope's tabulated quadrupole moment Q (Stone, IAEA, INDC(NDS)-0833, 2021, and for Bi arXiv:2503.19488). A site's number counts its element's sites in the structure's order. The gradients are calculated with harder PAW data than usual, which can change the gradients at elements other than Bi by about a tenth.", "Spin–orbit coupling is left out, which can move the gradients at and beside Sn and Bi. In our tests it moved some heavy elements' by next to nothing, and Bi's in Bi₂Se₃ by over half."], "caution": "Some of these results are doubtful; see the notes after them.", "values": {"sites": {"Sn1": {"Vzz_1e21_V_per_m2": -6.04, "asymmetry": 0.52}, "Sn2": {"Vzz_1e21_V_per_m2": -2.37, "asymmetry": 0.82}, "Bi": {"Vzz_1e21_V_per_m2": -26.9, "asymmetry": 0.77, "Vzz_axis": "along b", "isotope": "209Bi", "quadrupole_coupling_size_MHz": 275, "highest_NQR_line_MHz": 43.5}}}, "structure": {"cell": {"a": 4.103, "b": 8.358, "c": 8.597}, "sites": [["Sn", "2a", 0, 0, 0], ["Sn", "4h", 0, 0.219, 0.5], ["Bi", "4j", 0.5, 0, 0.2897]], "relaxed_in": "r²SCAN+rVV10", "starting_structure": "a calculated one from the Alexandria database"}, "ground_state": {"method": "r²SCAN+rVV10", "program": "dft", "energy_above_hull_meV_per_atom": 144, "magnetic_order": "none"}, "notes_on_the_results": {"notes": ["By Löwdin's projections, Bi's p orbital along the axis of Vzz holds 1.12 electrons, and the two across it 0.98 each on average. These counts move charge from anions to cations, so they compare only between sites with like neighbours, and to about 0.03 electron. In our tests an imbalance of under 0.2 electron followed the gradient poorly.", "At Sn1 and Sn2, a coarser mesh of k-points may change the gradient by up to a quarter, or by 0.04 × 10²¹ V/m² where it is small.", "Where the asymmetry is near 1, Vzz's sign and axis say little.", "The remaining notes are on the crystal's structure and ground state.", "The crystal's relaxation moved far from the starting structure.", "The crystal's relaxation began in space group C2/m with 5 atoms in the primitive cell, and ended within 0.03 Å of the higher symmetry of space group Immm."]}, "run_times": {"this_property": ["r²SCAN+rVV10 single point with electric field gradients, 2 runs (5 atoms, 800 eV cutoff): 20 s (1,296 k-points) and 53 s (2,880 k-points) on 16 vCPUs (AMD EPYC).", "r²SCAN+rVV10 single point (5 atoms, 576 k-points): 25 s on 16 vCPUs (Intel Xeon).", "Together these used 26 vCPU-minutes."]}}